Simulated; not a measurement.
{"formula": "Li2SiSeS2", "space_group": "Cmc2_1", "property": "spin–orbit splittings at the band edges", "method": {"name": "r²SCAN with spin–orbit coupling", "program": "dft", "known_error": "In our tests on 11 semiconductors with no atom heavier than tellurium, r²SCAN's split-off energies were typically 5% under the measured ones (in Carrier and Wei, arXiv:cond-mat/0403409), while its gaps are usually too narrow, and its spin splittings have had only one test against measurement (Sakano et al., arXiv:1205.3005)."}, "notes": ["The bands, and so the gap, were made self-consistent with spin–orbit coupling, with no atom moved.", "Coordinates of k are in the reciprocal axes of the conventional cell.", "The remaining notes are on the crystal's structure and ground state.", "The gap in r²SCAN is typically 20 to 30% too narrow, by our tests."], "structure": {"cell": {"a": 11.612, "b": 6.856, "c": 6.245}, "sites": [["Li", "8b", 0.1727, 0.1474, 0], ["Si", "4a", 0, 0.3279, 0.4669], ["Se", "4a", 0, 0.351, 0.8454], ["S", "8b", 0.1525, 0.1887, 0.3824]], "relaxed_in": "r²SCAN", "starting_structure": "a guess, made by putting other elements into another crystal's structure, and relaxing or resizing it with learned potentials"}, "values": {"r²SCAN_gap_without_the_coupling_eV": 3.35, "r²SCAN_gap_with_the_coupling_eV": 3.33, "valence_top_at": "near k = (0.02, 0.01, 0.46)", "conduction_bottom_at": "near k = (1, 0.31, 0.33)", "valence_spin_splitting_meV": 1, "conduction_spin_splitting_meV": 21}, "ground_state": {"method": "r²SCAN", "program": "dft", "energy_above_hull_meV_per_atom": 1, "magnetic_order": "none"}, "notes_on_the_results": {"notes": ["Without the coupling, neither edge is a threefold level that lies clear of the other bands, so no split-off energy is given.", "Spins at the valence edge: the band's two branches lie within 1 meV of each other. The edge lies 0.044 Å⁻¹ from the zone-boundary point k = (0, 0, 0.5), where time reversal makes them meet, and 5.7 meV higher than the band there. That is more than the splitting, so the edge has been moved by something else, and no linear coefficient describes it.", "Spins at the conduction edge: the band's two branches lie 21 meV apart, with their spins along [1 0 0]. The edge is a valley away from the k-points at which time reversal makes them meet, so it has no linear coefficient."]}, "run_times": {"this_property": ["r²SCAN+SOC single point with band energies (12 atoms, 36 k-points, with a search for the band edges over many further k-points): 24 s on 16 vCPUs (AMD EPYC)."]}}